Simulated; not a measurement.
{"formula": "DyMg", "space_group": "Pm-3m", "property": "relaxed structure and formation energy", "method": {"name": "r²SCAN", "program": "our DFT code", "known_error": "On compounds of trivalent lanthanides with 4f in the core in our tests, it missed measured volumes by 1.5% and five formation enthalpies by 0.1 eV per atom on average. Its competing phases and elements may have used one too. Put on one zero, their energies agreed within 0.13 meV per atom in nine of ten, but about one magnetic run in fifty ended in another state."}, "notes": ["A learned potential took the relaxation's first steps, and DFT finished it. No distortion of lower symmetry was looked for, except any that an order of spins or orbitals brings, so the crystal may be unstable against one.", "The hull is built from a list of measured and predicted phases of these elements, in the same method. Most of those were relaxed by a learned potential and then loosely by DFT, which in a few left the potential's cell as it was.", "The states at the Fermi level are averaged over about 0.1 eV.", "Dy is calculated as trivalent, with its 4f electrons held in the core, so their moment and levels are left out. Its PAW file is pslibrary's, regenerated with an added f projector that was set by agreement with VASP."], "values": {"formation_energy_eV_per_atom": -0.091, "energy_above_hull_meV_per_atom": 0, "band_gap_eV": 0.0, "states_at_fermi_level_per_eV_per_atom": 1.28, "unenhanced_sommerfeld_coefficient_mJ_per_K2_per_mol_of_atoms": 3.03, "density_g_per_cm3": 5.7, "volume_Å3_per_atom": 27.2, "magnetic_order_without_4f_moments": "none", "dimensions_of_bonding": 3, "is_polar": false, "nearest_neighbours_Å": {"Dy–Mg": 3.28}, "neighbours": {"Dy": "8 Mg at 3.28 Å and 6 Dy at 3.79 Å", "Mg": "8 Dy at 3.28 Å [cube]"}, "shortest_distances_of_other_pairs_Å": {"Mg–Mg": 3.79}, "lowest_mixture_of_other_formulas": [{"formula": "DyMg2", "space_group": "P6_3/mmc", "share_of_atoms": 0.5, "formation_energy_eV_per_atom": -0.089, "structure_is_from": "the Materials Project"}, {"formula": "Dy2Mg", "space_group": "Cmcm", "share_of_atoms": 0.5, "formation_energy_eV_per_atom": -0.066, "structure_is_from": "the Materials Project"}], "energy_above_that_mixture_meV_per_atom": -13}, "measured": ["Measured at an unlisted temperature: a = 3.786 Å (Transactions of the Metallurgical Society of AIME 230, 568, 1964; COD 1524929). The relaxed volume is 0.2% larger.", "Measured: volume 27.13 Å³/atom (diffraction)."], "structure": {"cell": {"a": 3.789}, "sites": [["Dy", "1a", 0, 0, 0], ["Mg", "1b", 0.5, 0.5, 0.5]], "relaxed_in": "r²SCAN", "before_relaxation": {"source": "a measured one from the Crystallography Open Database", "space_group": "Pm-3m", "cell": {"a": 3.786}, "sites": [["Dy", "1a", 0, 0, 0], ["Mg", "1b", 0.5, 0.5, 0.5]]}}, "notes_on_the_results": {"notes": ["The formation energy is relative to hcp Dy (with weak ferromagnetic 5d moments in r²SCAN; another order or stacking of that metal may lie slightly lower) and hcp Mg.", "Learned potentials relaxed some other structures of this formula and put them higher, and DFT didn't calculate them, so one may still be lower. The nearest are in space groups C2/m, C2 and Cm, and are estimated to lie about 55, 105 and 105 meV per atom higher.", "The relaxed crystal is itself among the listed phases, one from the Materials Project, and the Materials Project or the COD lists a sample in its space group.", "Formation energies here have false steps from one lanthanide to the next. The energy above the hull mostly cancels these steps. These calculations overstate the lanthanides' contraction. In our r²SCAN tests against measured cells, insulators' volumes were typically 2% too large with Pr or Nd and 1 to 2% too small with Dy to Tm, against 0.5% too large with Y, La or Lu.", "No lower state came from starting with parallel or opposed spins.", "In r²SCAN the crystal came out without moments, but a metal with much Dy can have a lower state with weak 5d moments, as the element has. Its formation energy, and any height above the hull, would then be slightly too high."]}, "run_times": {"relaxation_and_ground_state": ["The learned potential PET-OMat, first guess at the structure, which DFT may not use (2 atoms): 8 s on 4 vCPUs (AMD EPYC).", "Our DFT code, r²SCAN single point, 9 runs: from 4 s (2 atoms, 11×11×11 k-mesh, light settings) to 11 s (4 atoms, 512 k-points, spin-polarised, light settings) on 4 vCPUs (AMD EPYC), summing to 58 s.", "Our DFT code, r²SCAN relaxation, 2 runs (2 atoms): 7 s (13×13×13 k-mesh, 5 steps) and 8 s (4,000 k-points, 4 steps) on 4 vCPUs (AMD EPYC).", "Our DFT code, r²SCAN single point with band energies (2 atoms, 864 k-points, bands at 140 k-points): 7 s on 4 vCPUs (AMD EPYC).", "Together these used 5.9 vCPU-minutes."]}}